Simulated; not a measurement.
{"formula": "CaLaNi6Pd2B2", "space_group": "P6/mmm", "property": "Bader charges", "method": {"name": "r²SCAN, with Bader's analysis of the density", "program": "our DFT code", "known_error": "In our tests on over 100 crystals, our DFT code's and VASP's mean charges of an element differed by 0.01 e in the median, and by about 0.3 e at most, in perchlorates, where our DFT code's match a calculation with all the electrons."}, "notes": ["A Bader charge is not an oxidation state: in a salt it's usually smaller, and in an alloy it also counts how the atoms share the space.", "Our own script averages the atoms' charges, and gives any maximum of the density on a bond between two like atoms of a non-metal or metalloid to those atoms.", "Electrons between the atoms, as in an electride, count as an atom's unless the density has a maximum there."], "structure": {"cell": {"a": 5.119, "c": 7.078}, "sites": [["Ca", "1a", 0, 0, 0], ["La", "1b", 0, 0, 0.5], ["Ni", "6i", 0.5, 0, 0.19], ["Pd", "2d", "1/3", "2/3", 0.5], ["B", "2c", "1/3", "2/3", 0]], "relaxed_in": "r²SCAN", "starting_structure": "a calculated one from the Open Quantum Materials Database"}, "values": {"mean_charges_e": {"Ca": 1.34, "La": 1.52, "Ni": -0.19, "Pd": -0.58, "B": -0.29}, "mean_basin_volumes_Å3": {"Ca": 11.9, "La": 20.0, "Ni": 13.0, "Pd": 17.4, "B": 7.9}}, "ground_state": {"method": "r²SCAN", "program": "our DFT code", "energy_above_hull_meV_per_atom": 0, "magnetic_order": "none"}, "run_times": {"this_property": ["Our DFT code, r²SCAN single point with Bader charges (12 atoms, 700 k-points): 36 s on 4 vCPUs (AMD EPYC)."]}}